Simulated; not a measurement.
{"formula": "RhPtB", "space_group": "Fdd2", "property": "Bader charges", "method": {"name": "r²SCAN, with Bader's analysis of the density", "program": "our DFT code", "known_error": "In our tests on over 100 crystals, our DFT code's and VASP's mean charges of an element differed by 0.01 e in the median, and by about 0.3 e at most, in perchlorates, where our DFT code's match a calculation with all the electrons."}, "notes": ["A Bader charge is not an oxidation state: in a salt it's usually smaller, and in an alloy it also counts how the atoms share the space.", "Our own script averages the atoms' charges, and gives any maximum of the density on a bond between two like atoms of a non-metal or metalloid to those atoms.", "Electrons between the atoms, as in an electride, count as an atom's unless the density has a maximum there.", "The values leave out spin–orbit coupling."], "caution": "The crystal's structure or ground state is in some doubt; see the notes after the results.", "structure": {"cell": {"a": 8.627, "b": 10.24, "c": 6.65}, "sites": [["Rh", "16b", 0.0242, 0.1284, 0], ["Pt", "16b", 0.0706, 0.1206, 0.5664], ["B", "16b", 0.0488, 0.2286, 0.2756]], "relaxed_in": "r²SCAN", "starting_structure": "a calculated one, made by putting other elements into a structure from the Materials Project or the Crystallography Open Database and relaxing it with the learned potential PET-OMat"}, "values": {"mean_charges_e": {"Rh": -0.03, "Pt": -0.22, "B": 0.24}, "mean_basin_volumes_Å3": {"Rh": 13.8, "Pt": 16.5, "B": 6.3}}, "ground_state": {"method": "r²SCAN", "program": "our DFT code", "energy_above_hull_meV_per_atom": 31, "magnetic_order": "none"}, "notes_on_the_results": {"notes": ["The remaining notes are on the crystal's structure and ground state.", "The crystal lies 31 meV per atom above another structure of this formula, one from our own calculations in space group Pnma."]}, "run_times": {"this_property": ["Our DFT code, r²SCAN single point with Bader charges (12 atoms, 576 k-points): 61 s on 4 vCPUs (AMD EPYC)."]}}